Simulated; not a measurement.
{"formula": "Na2Ni5O10", "space_group": "P-1", "property": "electric field gradients and quadrupole couplings", "method": {"name": "r²SCAN+U (U = 2.4 eV on Ni)", "program": "our DFT code", "known_error": "In our tests on 74 crystals, none a known magnet or with a U, 83 quadrupole couplings lay typically 10% from the measured ones, but small ones can be far off, and in four salts with nearly degenerate d orbitals Fe's Mössbauer splittings were mostly 1.6 to 3 times too large."}, "notes": ["The gradients are for atoms at rest. Vzz is the tensor's principal value of largest size. A coupling is the size of eQVzz/h, for the isotope's tabulated quadrupole moment Q (Stone, IAEA, INDC(NDS)-0833, 2021). A site's number counts its element's sites in the structure's order.", "The gradients are those of the magnetic state, whose order, uneven filling of the orbitals or slight distortion can give a site a gradient or an asymmetry that the structure's symmetry forbids. Where it makes a site's atoms differ, the largest is given. An NQR line leaves out the hyperfine field of that order, which would split it.", "The remaining notes are on the crystal's structure and ground state.", "In our tests on oxides of divalent Mn or Ni, the gap in r²SCAN with a U was mostly too narrow, by up to 1.8 eV.", "r²SCAN+U can choose the wrong magnetic order, or give one to a crystal that really has none."], "caution": "Some of these results are doubtful; see the notes after them.", "structure": {"cell": {"a": 4.857, "b": 6.48, "c": 7.018, "alpha": 113.21, "beta": 96.38, "gamma": 104.73}, "sites": [["Na", "2i", 0.3648, 0.2637, 0.7678], ["Ni", "1a", 0, 0, 0], ["Ni", "2i", 0.2007, 0.404, 0.3996], ["Ni", "2i", 0.3992, 0.7973, 0.7994], ["O", "2i", 0.0917, 0.8868, 0.7145], ["O", "2i", 0.1094, 0.4941, 0.6682], ["O", "2i", 0.312, 0.3255, 0.1409], ["O", "2i", 0.3376, 0.8947, 0.0727], ["O", "2i", 0.4957, 0.7022, 0.5312]], "relaxed_in": "r²SCAN+U (U = 2.4 eV on Ni)", "starting_structure": "a calculated one from the Materials Project"}, "values": {"sites": {"Na": {"Vzz_1e21_V_per_m2": -1.19, "asymmetry": 0.26, "Vzz_axis": "at 36° to its shortest bond (to O)", "isotope": "23Na", "quadrupole_coupling_size_MHz": 3.0, "highest_NQR_line_MHz": 1.51}, "Ni1": {"Vzz_1e21_V_per_m2": -1.71, "asymmetry": 0.85, "isotope": "61Ni", "quadrupole_coupling_size_MHz": 6.71, "highest_NQR_line_MHz": 3.73}, "Ni2": {"Vzz_1e21_V_per_m2": 1.52, "asymmetry": 0.32, "isotope": "61Ni", "quadrupole_coupling_size_MHz": 5.94, "highest_NQR_line_MHz": 3.02}, "Ni3": {"Vzz_1e21_V_per_m2": -1.66, "asymmetry": 0.93, "isotope": "61Ni", "quadrupole_coupling_size_MHz": 6.51, "highest_NQR_line_MHz": 3.7}, "O1": {"Vzz_1e21_V_per_m2": -10.5, "asymmetry": 0.47, "isotope": "17O", "quadrupole_coupling_size_MHz": 6.51, "highest_NQR_line_MHz": 1.88}, "O2": {"Vzz_1e21_V_per_m2": -4.02, "asymmetry": 0.22, "isotope": "17O", "quadrupole_coupling_size_MHz": 2.49, "highest_NQR_line_MHz": 0.739}, "O3": {"Vzz_1e21_V_per_m2": -9.86, "asymmetry": 0.48, "isotope": "17O", "quadrupole_coupling_size_MHz": 6.1, "highest_NQR_line_MHz": 1.76}, "O4": {"Vzz_1e21_V_per_m2": -10.8, "asymmetry": 0.38, "isotope": "17O", "quadrupole_coupling_size_MHz": 6.7, "highest_NQR_line_MHz": 1.96}, "O5": {"Vzz_1e21_V_per_m2": -4.21, "asymmetry": 0.52, "isotope": "17O", "quadrupole_coupling_size_MHz": 2.61, "highest_NQR_line_MHz": 0.746}}}, "ground_state": {"method": "r²SCAN+U", "program": "our DFT code", "energy_above_hull_meV_per_atom": 19, "magnetic_order": "antiferromagnetic"}, "notes_on_the_results": {"notes": ["The gradient at Ni1, Ni2 and Ni3 is less sure than the known error says. In our repeats of gradients over 0.3 × 10²¹ V/m² that passed our other checks, our DFT code's and VASP's sizes differed by over a quarter at 17 of 48 sites of Ni and 12 of 44 of Ir, against 4% of all others.", "Where the asymmetry is near 1, Vzz's sign and axis say little."]}, "run_times": {"this_property": ["Our DFT code, r²SCAN+U single point with electric field gradients (34 atoms, 120 k-points, spin-polarised): 3.2 min on 16 vCPUs (Intel Xeon)."]}}